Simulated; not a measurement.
{"series": "A free film of a compound in the phase non-polar orthorhombic (Pbcn) with (011) faces, 8 layers of cations thick, at its crystal's own lattice, with 2 × (H2O taken up) on each face of the cell", "what_changes": "the compound", "about": "These values are gathered from the members' own records, and the series may have further members that aren't given here. A pair of members is compared in the methods that have both. The methods disagree on it if two put it in opposite orders, each by more than any stated margin, and it's otherwise too close to tell if one is within that margin. Signs are counted likewise. A percentage is null where the mean size is within the margin. Agreement between methods doesn't show that they're right.", "quantities": [{"quantity": "the mean surface energy of its two faces, against free H2O at 0 K, in J/m²", "methods_and_checks": ["Single points, in VASP unless another code is named, on r²SCAN+rVV10 structures that the learned potential PET-MAD searched, at 0 K with static nuclei. One-shot HSE06 is HSE06's energy and levels on r²SCAN+rVV10's orbitals, without self-consistency. r²SCAN+rVV10's adsorption energies of water, with no vibrations, against 10 heats measured on oxides' powders: 39% off on average (our mark is 25%), and 10 are too large in size; the changes between them are 59% off (mark 50%), and 26 of 33 go the right way. This missed our marks. r²SCAN+rVV10's adsorption energies of water and ammonia, with no vibrations, against 6 from thermal desorption off single faces of TiO2 and MgO: 24% off on average (our mark is 25%), and 5 are too large in size; the changes between them are 40% off (mark 50%), and 6 of 6 go the right way. This met our marks. r²SCAN+rVV10's surface energies with water, against 7 measured on powders: 62% off on average (our mark is 25%), and 0 are too large in size; the changes between them are 92% off (mark 50%), and 13 of 17 go the right way. This missed our marks. A search with twice the effort, from another seed, found a lower form, by over 0.02 J/m², in 3 of 34 films with an ending or moved ions that keep their phase. The largest gain was 0.09 J/m², or 8% of their mean surface energy. The records give the forms so found, but a film with no such start may have missed as much."], "members": [{"member": "HfO2", "note": "A film that we count as having left this phase is 0.04 J/m² lower in r²SCAN+rVV10. The bare film that its change counts from lies on another cut of the crystal, so that change includes rearranging the film from one cut to the other.", "r²SCAN+rVV10": 0.403, "r²SCAN": 0.325, "PBEsol": 0.227, "LDA": 0.061, "one-shot HSE06": 0.367}, {"member": "ZrO2", "note": "A film that we count as having left this phase is 0.41 J/m² lower in r²SCAN+rVV10. ZrO2's free Pbcn crystal isn't quite a minimum in r²SCAN+rVV10. Any faces with which it leaves its phase are passed over, so its faces needn't be those that it has at other thicknesses. The bare film that its change counts from lies on another cut of the crystal, so that change includes rearranging the film from one cut to the other. The bare film that its change counts from is only metastable, 0.10 J/m² over one that has left the phase, in r²SCAN+rVV10.", "r²SCAN+rVV10": 0.41, "r²SCAN": 0.315, "PBEsol": 0.274, "LDA": 0.198, "one-shot HSE06": 0.364}, {"member": "Hf0.5Zr0.5O2", "note": "A film that we count as having left this phase is 0.22 J/m² lower in r²SCAN+rVV10. Any faces with which it leaves its phase are passed over, so its faces needn't be those that it has at other thicknesses.", "r²SCAN+rVV10": 0.439, "r²SCAN": 0.347, "PBEsol": 0.305, "LDA": 0.208, "one-shot HSE06": 0.372}], "agreement": {"margin": 0.02, "all methods": {"on_each_member's_sign": {"agree": 3, "disagree": 0}, "on_each_pair's_order": {"agree": 0, "disagree": 0, "too_close_to_tell": 3}}, "r²SCAN against r²SCAN+rVV10": {"on_each_member's_sign": {"agree": 3, "disagree": 0}, "on_each_pair's_order": {"agree": 2, "disagree": 0, "too_close_to_tell": 1}, "mean_difference": -0.0883, "mean_absolute_difference_as_percent_of_the_mean_size": 21.2, "mean_absolute_difference_in_changes_between_members_as_percent_of_their_mean_size": 47.2}, "PBEsol against r²SCAN+rVV10": {"on_each_member's_sign": {"agree": 3, "disagree": 0}, "on_each_pair's_order": {"agree": 2, "disagree": 0, "too_close_to_tell": 1}, "mean_difference": -0.149, "mean_absolute_difference_as_percent_of_the_mean_size": 35.6, "mean_absolute_difference_in_changes_between_members_as_percent_of_their_mean_size": 116.7}, "LDA against r²SCAN+rVV10": {"on_each_member's_sign": {"agree": 3, "disagree": 0}, "on_each_pair's_order": {"agree": 1, "disagree": 0, "too_close_to_tell": 2}, "mean_difference": -0.262, "mean_absolute_difference_as_percent_of_the_mean_size": 62.7, "mean_absolute_difference_in_changes_between_members_as_percent_of_their_mean_size": 361.1}, "one-shot HSE06 against r²SCAN+rVV10": {"on_each_member's_sign": {"agree": 3, "disagree": 0}, "on_each_pair's_order": {"agree": 0, "disagree": 0, "too_close_to_tell": 3}, "mean_difference": -0.0497, "mean_absolute_difference_as_percent_of_the_mean_size": 11.9, "mean_absolute_difference_in_changes_between_members_as_percent_of_their_mean_size": 86.1}}}, {"quantity": "the film's energy over the compound's usual crystal, against free H2O at 0 K, in meV per cation", "methods_and_checks": ["Single points, in VASP unless another code is named, on r²SCAN+rVV10 structures that the learned potential PET-MAD searched, at 0 K with static nuclei. One-shot HSE06 is HSE06's energy and levels on r²SCAN+rVV10's orbitals, without self-consistency. r²SCAN+rVV10's adsorption energies of water, with no vibrations, against 10 heats measured on oxides' powders: 39% off on average (our mark is 25%), and 10 are too large in size; the changes between them are 59% off (mark 50%), and 26 of 33 go the right way. This missed our marks. r²SCAN+rVV10's adsorption energies of water and ammonia, with no vibrations, against 6 from thermal desorption off single faces of TiO2 and MgO: 24% off on average (our mark is 25%), and 5 are too large in size; the changes between them are 40% off (mark 50%), and 6 of 6 go the right way. This met our marks. r²SCAN+rVV10's surface energies with water, against 7 measured on powders: 62% off on average (our mark is 25%), and 0 are too large in size; the changes between them are 92% off (mark 50%), and 13 of 17 go the right way. This missed our marks. A search with twice the effort, from another seed, found a lower form, by over 0.02 J/m², in 3 of 34 films with an ending or moved ions that keep their phase. The largest gain was 0.09 J/m², or 8% of their mean surface energy. The records give the forms so found, but a film with no such start may have missed as much."], "members": [{"member": "HfO2", "note": "A film that we count as having left this phase is 0.04 J/m² lower in r²SCAN+rVV10. The bare film that its change counts from lies on another cut of the crystal, so that change includes rearranging the film from one cut to the other.", "r²SCAN+rVV10": 239.3, "r²SCAN": 188.6, "PBEsol": 200.1, "LDA": 202.7, "one-shot HSE06": 173.9}, {"member": "ZrO2", "note": "A film that we count as having left this phase is 0.41 J/m² lower in r²SCAN+rVV10. ZrO2's free Pbcn crystal isn't quite a minimum in r²SCAN+rVV10. Any faces with which it leaves its phase are passed over, so its faces needn't be those that it has at other thicknesses. The bare film that its change counts from lies on another cut of the crystal, so that change includes rearranging the film from one cut to the other. The bare film that its change counts from is only metastable, 0.10 J/m² over one that has left the phase, in r²SCAN+rVV10.", "r²SCAN+rVV10": 265.5, "r²SCAN": 220.4, "PBEsol": 241.7, "LDA": 257.4, "one-shot HSE06": 217.6}, {"member": "Hf0.5Zr0.5O2", "note": "A film that we count as having left this phase is 0.22 J/m² lower in r²SCAN+rVV10. Any faces with which it leaves its phase are passed over, so its faces needn't be those that it has at other thicknesses.", "r²SCAN+rVV10": 262.8, "r²SCAN": 210.8, "PBEsol": 237.0, "LDA": 256.3, "one-shot HSE06": 193.1}], "agreement": {"margin": 3.0, "all methods": {"on_each_member's_sign": {"agree": 3, "disagree": 0}, "on_each_pair's_order": {"agree": 2, "disagree": 0, "too_close_to_tell": 1}}, "r²SCAN against r²SCAN+rVV10": {"on_each_member's_sign": {"agree": 3, "disagree": 0}, "on_each_pair's_order": {"agree": 2, "disagree": 0, "too_close_to_tell": 1}, "mean_difference": -49.3, "mean_absolute_difference_as_percent_of_the_mean_size": 19.3, "mean_absolute_difference_in_changes_between_members_as_percent_of_their_mean_size": 26.3}, "PBEsol against r²SCAN+rVV10": {"on_each_member's_sign": {"agree": 3, "disagree": 0}, "on_each_pair's_order": {"agree": 2, "disagree": 0, "too_close_to_tell": 1}, "mean_difference": -29.6, "mean_absolute_difference_as_percent_of_the_mean_size": 11.6, "mean_absolute_difference_in_changes_between_members_as_percent_of_their_mean_size": 58.8}, "LDA against r²SCAN+rVV10": {"on_each_member's_sign": {"agree": 3, "disagree": 0}, "on_each_pair's_order": {"agree": 2, "disagree": 0, "too_close_to_tell": 1}, "mean_difference": -17.1, "mean_absolute_difference_as_percent_of_the_mean_size": 6.7, "mean_absolute_difference_in_changes_between_members_as_percent_of_their_mean_size": 114.9}, "one-shot HSE06 against r²SCAN+rVV10": {"on_each_member's_sign": {"agree": 3, "disagree": 0}, "on_each_pair's_order": {"agree": 2, "disagree": 0, "too_close_to_tell": 1}, "mean_difference": -61.0, "mean_absolute_difference_as_percent_of_the_mean_size": 23.8, "mean_absolute_difference_in_changes_between_members_as_percent_of_their_mean_size": 83.2}}}, {"quantity": "the film's gap, in eV", "methods_and_checks": ["Single points, in VASP unless another code is named, on r²SCAN+rVV10 structures that the learned potential PET-MAD searched, at 0 K with static nuclei. One-shot HSE06 is HSE06's energy and levels on r²SCAN+rVV10's orbitals, without self-consistency. The crystals' ionisation energies in HSE06, one-shot or self-consistent, against 9 from photoemission on oxides and GaN: 7% off on average (our mark is 10%), and 3 are too large in size; the changes between them are 71% off (mark 50%), and 24 of 27 go the right way. This missed our marks. A search with twice the effort, from another seed, found a lower form, by over 0.02 J/m², in 3 of 34 films with an ending or moved ions that keep their phase. The largest gain was 0.09 J/m², or 8% of their mean surface energy. The records give the forms so found, but a film with no such start may have missed as much. With hydrogen on the faces, the levels depend on which of several nearly tied arrangements is lowest. In 33 of our first 94 watered films with several forms, those within 0.1 eV of each other differed by over 0.5 eV in the vacuum's step, and by up to 1.9 eV, or 30% of an ionisation energy. One-shot gaps are wider than self-consistent ones by 10% in TiO2, 32% in CeO2, and within 5% of them in our other compounds that had both."], "members": [{"member": "HfO2", "note": "A film that we count as having left this phase is 0.04 J/m² lower in r²SCAN+rVV10. The bare film that its change counts from lies on another cut of the crystal, so that change includes rearranging the film from one cut to the other.", "r²SCAN+rVV10": 5.3, "one-shot HSE06": 6.34}, {"member": "ZrO2", "note": "A film that we count as having left this phase is 0.41 J/m² lower in r²SCAN+rVV10. ZrO2's free Pbcn crystal isn't quite a minimum in r²SCAN+rVV10. Any faces with which it leaves its phase are passed over, so its faces needn't be those that it has at other thicknesses. The bare film that its change counts from lies on another cut of the crystal, so that change includes rearranging the film from one cut to the other. The bare film that its change counts from is only metastable, 0.10 J/m² over one that has left the phase, in r²SCAN+rVV10.", "r²SCAN+rVV10": 4.6, "one-shot HSE06": 5.87}, {"member": "Hf0.5Zr0.5O2", "note": "A film that we count as having left this phase is 0.22 J/m² lower in r²SCAN+rVV10. Any faces with which it leaves its phase are passed over, so its faces needn't be those that it has at other thicknesses.", "r²SCAN+rVV10": 5.19, "one-shot HSE06": 6.43}], "agreement": {"margin": 0.05, "one-shot HSE06 against r²SCAN+rVV10": {"on_each_member's_sign": {"agree": 3, "disagree": 0}, "on_each_pair's_order": {"agree": 2, "disagree": 1}, "mean_difference": 1.18, "mean_absolute_difference_as_percent_of_the_mean_size": 23.5, "mean_absolute_difference_in_changes_between_members_as_percent_of_their_mean_size": 32.9}}}, {"quantity": "the crystal's ionisation energy through the film's faces, as their mean, in eV", "methods_and_checks": ["Single points, in VASP unless another code is named, on r²SCAN+rVV10 structures that the learned potential PET-MAD searched, at 0 K with static nuclei. One-shot HSE06 is HSE06's energy and levels on r²SCAN+rVV10's orbitals, without self-consistency. The crystals' ionisation energies in HSE06, one-shot or self-consistent, against 9 from photoemission on oxides and GaN: 7% off on average (our mark is 10%), and 3 are too large in size; the changes between them are 71% off (mark 50%), and 24 of 27 go the right way. This missed our marks. A search with twice the effort, from another seed, found a lower form, by over 0.02 J/m², in 3 of 34 films with an ending or moved ions that keep their phase. The largest gain was 0.09 J/m², or 8% of their mean surface energy. The records give the forms so found, but a film with no such start may have missed as much. With hydrogen on the faces, the levels depend on which of several nearly tied arrangements is lowest. In 33 of our first 94 watered films with several forms, those within 0.1 eV of each other differed by over 0.5 eV in the vacuum's step, and by up to 1.9 eV, or 30% of an ionisation energy. One-shot gaps are wider than self-consistent ones by 10% in TiO2, 32% in CeO2, and within 5% of them in our other compounds that had both."], "members": [{"member": "HfO2", "note": "A film that we count as having left this phase is 0.04 J/m² lower in r²SCAN+rVV10. The bare film that its change counts from lies on another cut of the crystal, so that change includes rearranging the film from one cut to the other.", "r²SCAN+rVV10": 6.76, "one-shot HSE06": 7.5}, {"member": "ZrO2", "note": "A film that we count as having left this phase is 0.41 J/m² lower in r²SCAN+rVV10. ZrO2's free Pbcn crystal isn't quite a minimum in r²SCAN+rVV10. Any faces with which it leaves its phase are passed over, so its faces needn't be those that it has at other thicknesses. The bare film that its change counts from lies on another cut of the crystal, so that change includes rearranging the film from one cut to the other. The bare film that its change counts from is only metastable, 0.10 J/m² over one that has left the phase, in r²SCAN+rVV10.", "r²SCAN+rVV10": 7.22, "one-shot HSE06": 7.97}, {"member": "Hf0.5Zr0.5O2", "note": "A film that we count as having left this phase is 0.22 J/m² lower in r²SCAN+rVV10. Any faces with which it leaves its phase are passed over, so its faces needn't be those that it has at other thicknesses.", "r²SCAN+rVV10": 7.28, "one-shot HSE06": 8.04}], "agreement": {"margin": 0.05, "one-shot HSE06 against r²SCAN+rVV10": {"on_each_member's_sign": {"agree": 3, "disagree": 0}, "on_each_pair's_order": {"agree": 3, "disagree": 0}, "mean_difference": 0.75, "mean_absolute_difference_as_percent_of_the_mean_size": 10.6, "mean_absolute_difference_in_changes_between_members_as_percent_of_their_mean_size": 3.8}}}, {"quantity": "the energy of the change from the bare film, against free H2O at 0 K, in eV for each (H2O taken up)", "methods_and_checks": ["Single points, in VASP unless another code is named, on r²SCAN+rVV10 structures that the learned potential PET-MAD searched, at 0 K with static nuclei. One-shot HSE06 is HSE06's energy and levels on r²SCAN+rVV10's orbitals, without self-consistency. r²SCAN+rVV10's adsorption energies of water, with no vibrations, against 10 heats measured on oxides' powders: 39% off on average (our mark is 25%), and 10 are too large in size; the changes between them are 59% off (mark 50%), and 26 of 33 go the right way. This missed our marks. r²SCAN+rVV10's adsorption energies of water and ammonia, with no vibrations, against 6 from thermal desorption off single faces of TiO2 and MgO: 24% off on average (our mark is 25%), and 5 are too large in size; the changes between them are 40% off (mark 50%), and 6 of 6 go the right way. This met our marks. r²SCAN+rVV10's surface energies with water, against 7 measured on powders: 62% off on average (our mark is 25%), and 0 are too large in size; the changes between them are 92% off (mark 50%), and 13 of 17 go the right way. This missed our marks. A search with twice the effort, from another seed, found a lower form, by over 0.02 J/m², in 3 of 34 films with an ending or moved ions that keep their phase. The largest gain was 0.09 J/m², or 8% of their mean surface energy. The records give the forms so found, but a film with no such start may have missed as much."], "members": [{"member": "HfO2", "note": "A film that we count as having left this phase is 0.04 J/m² lower in r²SCAN+rVV10. The bare film that its change counts from lies on another cut of the crystal, so that change includes rearranging the film from one cut to the other.", "r²SCAN+rVV10": -1.973, "r²SCAN": -1.81, "PBEsol": -1.739, "LDA": -2.151, "one-shot HSE06": -1.589}, {"member": "ZrO2", "note": "A film that we count as having left this phase is 0.41 J/m² lower in r²SCAN+rVV10. ZrO2's free Pbcn crystal isn't quite a minimum in r²SCAN+rVV10. Any faces with which it leaves its phase are passed over, so its faces needn't be those that it has at other thicknesses. The bare film that its change counts from lies on another cut of the crystal, so that change includes rearranging the film from one cut to the other. The bare film that its change counts from is only metastable, 0.10 J/m² over one that has left the phase, in r²SCAN+rVV10.", "r²SCAN+rVV10": -1.762, "r²SCAN": -1.668, "PBEsol": -1.489, "LDA": -1.727, "one-shot HSE06": -1.518}, {"member": "Hf0.5Zr0.5O2", "note": "A film that we count as having left this phase is 0.22 J/m² lower in r²SCAN+rVV10. Any faces with which it leaves its phase are passed over, so its faces needn't be those that it has at other thicknesses.", "r²SCAN+rVV10": -1.793, "r²SCAN": -1.653, "PBEsol": -1.525, "LDA": -1.866, "one-shot HSE06": -1.467}], "agreement": {"margin": 0.03, "all methods": {"on_each_member's_sign": {"agree": 3, "disagree": 0}, "on_each_pair's_order": {"agree": 2, "disagree": 1}}, "r²SCAN against r²SCAN+rVV10": {"on_each_member's_sign": {"agree": 3, "disagree": 0}, "on_each_pair's_order": {"agree": 2, "disagree": 0, "too_close_to_tell": 1}, "mean_difference": 0.132, "mean_absolute_difference_as_percent_of_the_mean_size": 7.2, "mean_absolute_difference_in_changes_between_members_as_percent_of_their_mean_size": 32.7}, "PBEsol against r²SCAN+rVV10": {"on_each_member's_sign": {"agree": 3, "disagree": 0}, "on_each_pair's_order": {"agree": 3, "disagree": 0}, "mean_difference": 0.258, "mean_absolute_difference_as_percent_of_the_mean_size": 14.0, "mean_absolute_difference_in_changes_between_members_as_percent_of_their_mean_size": 18.5}, "LDA against r²SCAN+rVV10": {"on_each_member's_sign": {"agree": 3, "disagree": 0}, "on_each_pair's_order": {"agree": 3, "disagree": 0}, "mean_difference": -0.072, "mean_absolute_difference_as_percent_of_the_mean_size": 5.2, "mean_absolute_difference_in_changes_between_members_as_percent_of_their_mean_size": 100.9}, "one-shot HSE06 against r²SCAN+rVV10": {"on_each_member's_sign": {"agree": 3, "disagree": 0}, "on_each_pair's_order": {"agree": 2, "disagree": 1}, "mean_difference": 0.318, "mean_absolute_difference_as_percent_of_the_mean_size": 17.3, "mean_absolute_difference_in_changes_between_members_as_percent_of_their_mean_size": 66.4}}}, {"quantity": "the mean surface stress, in N/m", "methods_and_checks": ["Single points, in VASP unless another code is named, on r²SCAN+rVV10 structures that the learned potential PET-MAD searched, at 0 K with static nuclei. One-shot HSE06 is HSE06's energy and levels on r²SCAN+rVV10's orbitals, without self-consistency. It hasn't been checked against measurements. A search with twice the effort, from another seed, found a lower form, by over 0.02 J/m², in 3 of 34 films with an ending or moved ions that keep their phase. The largest gain was 0.09 J/m², or 8% of their mean surface energy. The records give the forms so found, but a film with no such start may have missed as much."], "members": [{"member": "HfO2", "note": "A film that we count as having left this phase is 0.04 J/m² lower in r²SCAN+rVV10. The bare film that its change counts from lies on another cut of the crystal, so that change includes rearranging the film from one cut to the other.", "r²SCAN+rVV10": -0.18}, {"member": "ZrO2", "note": "A film that we count as having left this phase is 0.41 J/m² lower in r²SCAN+rVV10. ZrO2's free Pbcn crystal isn't quite a minimum in r²SCAN+rVV10. Any faces with which it leaves its phase are passed over, so its faces needn't be those that it has at other thicknesses. The bare film that its change counts from lies on another cut of the crystal, so that change includes rearranging the film from one cut to the other. The bare film that its change counts from is only metastable, 0.10 J/m² over one that has left the phase, in r²SCAN+rVV10.", "r²SCAN+rVV10": 2.64}, {"member": "Hf0.5Zr0.5O2", "note": "A film that we count as having left this phase is 0.22 J/m² lower in r²SCAN+rVV10. Any faces with which it leaves its phase are passed over, so its faces needn't be those that it has at other thicknesses.", "r²SCAN+rVV10": 0.22}]}]}